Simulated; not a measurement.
{"formula": "MoFe4Ir", "space_group": "F-43m", "property": "Bader charges", "method": {"name": "r²SCAN, with Bader's analysis of the density", "program": "our DFT code", "known_error": "In our tests on over 100 crystals, our DFT code's and VASP's mean charges of an element differed by 0.01 e in the median, and by about 0.3 e at most, in perchlorates, where our DFT code's match a calculation with all the electrons."}, "notes": ["A Bader charge is not an oxidation state: in a salt it's usually smaller, and in an alloy it also counts how the atoms share the space.", "Our own script averages the atoms' charges, and gives any maximum of the density on a bond between two like atoms of a non-metal or metalloid to those atoms.", "Electrons between the atoms, as in an electride, count as an atom's unless the density has a maximum there.", "The values leave out spin–orbit coupling.", "The remaining notes are on the crystal's structure and ground state.", "r²SCAN puts the magnetic metals Cr, Fe and Co too low in energy beside many of their compounds, so one that has been made can seem unstable, most of all where that element is among its competing phases.", "r²SCAN can give a metal moments that are too large, or that the real one lacks, and can choose the wrong order."], "structure": {"cell": {"a": 6.703}, "sites": [["Mo", "4a", 0, 0, 0], ["Fe", "16e", 0.6253, 0.6253, 0.6253], ["Ir", "4c", 0.25, 0.25, 0.25]], "relaxed_in": "r²SCAN", "starting_structure": "a calculated one from the Alexandria database"}, "values": {"mean_charges_e": {"Mo": 0.71, "Fe": 0.08, "Ir": -1.04}, "mean_basin_volumes_Å3": {"Mo": 14.2, "Fe": 10.6, "Ir": 18.9}}, "ground_state": {"method": "r²SCAN", "program": "our DFT code", "energy_above_hull_meV_per_atom": 147, "magnetic_order": "ferrimagnetic"}, "run_times": {"this_property": ["Our DFT code, r²SCAN single point with Bader charges (6 atoms, 11×11×11 k-mesh, spin-polarised): 55 s on 4 vCPUs (AMD EPYC)."]}}